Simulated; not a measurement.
{"material": "amorphous La₀.₉Hf₀.₁O₁.₅₅ on Si", "family": "amorphous insulators on silicon, germanium and other cubic channels", "design": {"channel": "Si", "host": "La", "guest": "Hf", "share": 0.1, "nitrogen": 0}, "what": "one cell of amorphous La₀.₉Hf₀.₁O₁.₅₅", "formula": "Hf4La32O56", "method": "Quenched from the melt with the learned potential PET-MAD, which also gave the vibrations, and relaxed with its cell in r²SCAN (our DFT code). The gap with vibrations is from one snapshot, so its difference from the gap at rest is noisy. A gap is at Γ. It passes over one filled level for every 20 anions, and up to as many empty ones that are spread over fewer than ten atoms. The optical permittivity is from r²SCAN in VASP.", "check_against_measurements": {"summary": "This method failed its check, against internal photoemission from one group on 12 channels and photoemission from seven groups on silicon. Between channels, a change in the insulator's conduction edge over the channel's valence edge was 0.68 eV off (root mean square), where 0.5 was allowed and predicting no change gives 0.70. A change of insulator was 0.69 eV off for electrons, against 0.64, and 0.87 for holes, against 0.92. Without silica, both were about twice as far off as predicting no change. Against internal photoemission, the conduction edges of insulators other than silica lay 0.5 eV too low on silicon, on average, and 0.5 eV too high on germanium. Barriers for holes were 0.7 eV too high on average, and Al₂O₃'s and HfO₂'s on silicon 0.9 to 2.3 eV too high. Nine of the alloy channels weren't compared, SiGe among them. The channel's gap, which the barrier for electrons subtracts, is unchecked, as are the density, the permittivity and the bonds.", "properties": {}}, "caveats": ["By our own rule, a cell is partly crystallised if its cations' strongest Bragg peak is over half a perfect crystal's. Glassy ones have 0.15 to 0.4 of it, and some lie between.", "The hybrid's gaps of these glasses can miss those of real films by about 2 eV either way. Silica's is 9.9 eV against a measured 8.9 (Afanas'ev and Stesmans, 2000)."], "quench_ps": 13.8, "partly_crystallised": false, "density_g_cm3": 6.6, "optical_permittivity_zz": 4.319, "gap_ev": {"r2scan": 3.455, "hse06": 4.422, "dielectric_dependent_pbe0": 5.008, "dielectric_dependent_pbe0_with_vibrations": 4.861}, "cations": {"Hf": {"anions_around": 5.5, "median_bond_angstrom": 2.044}, "La": {"anions_around": 6.719, "median_bond_angstrom": 2.491}}, "largest_force_left_ev_angstrom": 0.031, "structure_from_learned_potential": {"lattice_angstrom": [[11.469, 0.0, 0.0], [0.0, 11.469, 0.0], [0.0, 0.0, 11.469]], "sites_fractional": [["O", 0.6883, 0.8382, 0.5391], ["O", 0.9486, 0.7651, 0.8362], ["La", 0.4284, 0.1196, 0.4754], ["La", 0.4061, 0.4192, 0.4064], ["O", 0.3625, 0.9926, 0.7384], ["La", 0.9267, 0.4655, 0.5027], ["La", 0.2011, 0.6018, 0.1493], ["La", 0.0363, 0.7318, 0.3912], ["O", 0.9669, 0.6745, 0.5835], ["O", 0.0679, 0.5347, 0.3465], ["O", 0.9675, 0.6743, 0.1188], ["O", 0.0894, 0.406, 0.125], ["O", 0.8931, 0.3449, 0.3213], ["La", 0.5002, 0.5084, 0.1096], ["La", 0.2158, 0.9353, 0.5888], ["O", 0.266, 0.5327, 0.6405], ["O", 0.4209, 0.8449, 0.5343], ["O", 0.2126, 0.7475, 0.4809], ["O", 0.0581, 0.3079, 0.501], ["La", 0.8868, 0.3546, 0.7978], ["La", 0.0907, 0.639, 0.7364], ["O", 0.5665, 0.0334, 0.99], ["O", 0.4458, 0.7812, 0.8987], ["La", 0.743, 0.9981, 0.8958], ["O", 0.762, 0.5055, 0.7181], ["O", 0.1689, 0.7954, 0.2444], ["O", 0.5588, 0.5146, 0.8953], ["La", 0.1776, 0.0068, 0.2148], ["O", 0.2608, 0.1159, 0.9214], ["O", 0.1157, 0.1155, 0.6609], ["Hf", 0.6636, 0.9366, 0.395], ["O", 0.3572, 0.9416, 0.1181], ["O", 0.0895, 0.2934, 0.8581], ["O", 0.4971, 0.246, 0.3356], ["O", 0.8514, 0.0553, 0.7087], ["La", 0.1331, 0.3173, 0.3097], ["La", 0.2458, 0.312, 0.011], ["O", 0.6059, 0.4443, 0.4774], ["O", 0.5028, 0.6352, 0.6596], ["O", 0.3107, 0.5054, 0.0004], ["La", 0.6341, 0.6434, 0.4668], ["La", 0.8624, 0.8428, 0.6509], ["O", 0.809, 0.9275, 0.3038], ["O", 0.2976, 0.2747, 0.4862], ["La", 0.5785, 0.4172, 0.6933], ["La", 0.3722, 0.8149, 0.3277], ["La", 0.9025, 0.4738, 0.1709], ["O", 0.4798, 0.2843, 0.0285], ["O", 0.5401, 0.2264, 0.6178], ["La", 0.3762, 0.5847, 0.8378], ["Hf", 0.3441, 0.6745, 0.5716], ["La", 0.4667, 0.1287, 0.1613], ["O", 0.0252, 0.458, 0.6904], ["La", 0.8774, 0.0711, 0.1663], ["La", 0.6889, 0.2906, 0.0185], ["La", 0.1944, 0.3273, 0.6622], ["O", 0.3749, 0.3475, 0.7817], ["O", 0.0257, 0.1215, 0.3006], ["La", 0.5253, 0.8296, 0.0736], ["O", 0.6865, 0.2594, 0.8033], ["La", 0.9697, 0.1273, 0.5131], ["La", 0.7316, 0.623, 0.884], ["O", 0.6087, 0.7815, 0.3118], ["La", 0.2799, 0.9027, 0.9155], ["Hf", 0.0047, 0.7971, 0.9975], ["La", 0.7845, 0.7456, 0.2032], ["La", 0.0564, 0.1057, 0.8581], ["O", 0.8188, 0.2779, 0.5855], ["O", 0.6532, 0.6679, 0.0715], ["O", 0.61, 0.0343, 0.7406], ["La", 0.6981, 0.2929, 0.3554], ["O", 0.8285, 0.4469, 0.9681], ["O", 0.4271, 0.6268, 0.4219], ["La", 0.4516, 0.1604, 0.8277], ["O", 0.709, 0.8141, 0.8048], ["O", 0.26, 0.1905, 0.1831], ["O", 0.821, 0.6188, 0.359], ["O", 0.8715, 0.1538, 0.9726], ["Hf", 0.7027, 0.1548, 0.6478], ["O", 0.1594, 0.7211, 0.9535], ["O", 0.0836, 0.9536, 0.014], ["O", 0.5133, 0.9934, 0.3251], ["O", 0.2698, 0.9995, 0.4016], ["O", 0.7044, 0.1639, 0.1855], ["O", 0.4037, 0.6875, 0.155], ["O", 0.6941, 0.0918, 0.4783], ["La", 0.524, 0.8539, 0.7106], ["O", 0.6774, 0.4162, 0.1824], ["O", 0.8479, 0.8856, 0.0517], ["O", 0.0111, 0.9178, 0.5286], ["O", 0.323, 0.4479, 0.234], ["O", 0.2659, 0.7599, 0.7194]]}, "structure_after_r2scan": {"lattice_angstrom": [[11.529, -0.049, 0.112], [-0.049, 11.557, -0.099], [0.112, -0.099, 11.435]], "sites_fractional": [["O", 0.6863, 0.8383, 0.5384], ["O", 0.9572, 0.782, 0.8304], ["La", 0.4293, 0.1224, 0.4768], ["La", 0.4071, 0.4173, 0.4], ["O", 0.3635, 0.9925, 0.7382], ["La", 0.923, 0.4635, 0.5103], ["La", 0.1999, 0.6028, 0.1466], ["La", 0.0355, 0.7307, 0.3919], ["O", 0.9621, 0.672, 0.5837], ["O", 0.0637, 0.5359, 0.343], ["O", 0.9653, 0.6772, 0.1163], ["O", 0.0868, 0.4049, 0.1244], ["O", 0.8914, 0.3472, 0.3208], ["La", 0.4995, 0.511, 0.1056], ["La", 0.2175, 0.9331, 0.5896], ["O", 0.2688, 0.5329, 0.6419], ["O", 0.4209, 0.8411, 0.5335], ["O", 0.2106, 0.7426, 0.4863], ["O", 0.0574, 0.3104, 0.5026], ["La", 0.8899, 0.3528, 0.8033], ["La", 0.0916, 0.6449, 0.7318], ["O", 0.5709, 0.0312, 0.994], ["O", 0.4456, 0.7821, 0.8993], ["La", 0.7447, 0.9976, 0.8946], ["O", 0.7656, 0.5028, 0.7161], ["O", 0.1718, 0.7937, 0.2469], ["O", 0.5583, 0.5164, 0.8917], ["La", 0.1786, 0.006, 0.2193], ["O", 0.2597, 0.1143, 0.925], ["O", 0.1184, 0.1146, 0.6601], ["Hf", 0.6603, 0.9356, 0.3954], ["O", 0.3578, 0.9403, 0.1178], ["O", 0.0902, 0.2897, 0.8587], ["O", 0.4977, 0.2442, 0.3355], ["O", 0.8502, 0.0556, 0.7024], ["La", 0.129, 0.3203, 0.3073], ["La", 0.248, 0.3126, 0.0106], ["O", 0.6075, 0.4443, 0.4789], ["O", 0.5024, 0.6361, 0.657], ["O", 0.3099, 0.5058, 0.9982], ["La", 0.633, 0.6434, 0.4641], ["La", 0.8617, 0.8426, 0.6479], ["O", 0.8048, 0.9303, 0.302], ["O", 0.3006, 0.2776, 0.4877], ["La", 0.5834, 0.4156, 0.6926], ["La", 0.3731, 0.8137, 0.3277], ["La", 0.9022, 0.4776, 0.1749], ["O", 0.4802, 0.2806, 0.0265], ["O", 0.5407, 0.2238, 0.6233], ["La", 0.3753, 0.5861, 0.8357], ["Hf", 0.3453, 0.6735, 0.5704], ["La", 0.4641, 0.127, 0.1607], ["O", 0.0265, 0.4611, 0.6973], ["La", 0.8775, 0.0718, 0.1653], ["La", 0.6881, 0.2903, 0.022], ["La", 0.1949, 0.3297, 0.6644], ["O", 0.3687, 0.3433, 0.7859], ["O", 0.0245, 0.1205, 0.3005], ["La", 0.5275, 0.8297, 0.0716], ["O", 0.6888, 0.2599, 0.8045], ["La", 0.9741, 0.1253, 0.5149], ["La", 0.7317, 0.6226, 0.8815], ["O", 0.6072, 0.7815, 0.311], ["La", 0.2806, 0.9011, 0.9173], ["Hf", 0.0046, 0.8, 0.9967], ["La", 0.7838, 0.7477, 0.202], ["La", 0.0609, 0.1042, 0.8598], ["O", 0.818, 0.2765, 0.5844], ["O", 0.6535, 0.6683, 0.0698], ["O", 0.6116, 0.0344, 0.7426], ["La", 0.6977, 0.2915, 0.3567], ["O", 0.827, 0.4491, 0.9696], ["O", 0.4268, 0.624, 0.4192], ["La", 0.4515, 0.1606, 0.8273], ["O", 0.7091, 0.8126, 0.8046], ["O", 0.2595, 0.1893, 0.1849], ["O", 0.819, 0.6223, 0.3559], ["O", 0.8738, 0.1521, 0.9702], ["Hf", 0.7038, 0.1534, 0.6487], ["O", 0.1573, 0.7214, 0.9518], ["O", 0.0836, 0.9537, 0.0215], ["O", 0.5131, 0.9925, 0.3242], ["O", 0.2713, 0.9982, 0.4052], ["O", 0.7082, 0.1669, 0.1837], ["O", 0.4032, 0.6863, 0.1538], ["O", 0.6882, 0.0913, 0.4786], ["La", 0.5245, 0.8544, 0.7097], ["O", 0.6693, 0.4173, 0.1868], ["O", 0.847, 0.8854, 0.0498], ["O", 0.0129, 0.9159, 0.527], ["O", 0.3187, 0.4468, 0.2308], ["O", 0.2697, 0.7608, 0.7213]]}, "run_times": ["r²SCAN and HSE06 on the channel's crystal in our DFT code (8 atoms): 26 s on 16 vCPUs (Intel Xeon).", "melt, quench and vibrations of the glass with PET-MAD, 6 runs (92 atoms): 702 to 2,034 s each on 4 vCPUs (AMD EPYC, Intel Xeon).", "r²SCAN relaxation of the glass in our DFT code, 6 runs (92 atoms): 170 to 773 s each on 16 vCPUs (AMD EPYC, Intel Xeon).", "levels of the glass in our DFT code, once with HSE06 and twice with dielectric-dependent PBE0, 6 runs (92 atoms): 469 to 843 s each on 16 vCPUs (AMD EPYC, Intel Xeon).", "melt and quench of the insulator on the channel with PET-MAD, 10 runs (206 atoms): 466 to 1,811 s each on 16 vCPUs (AMD EPYC, Intel Xeon).", "r²SCAN relaxation of the stack in our DFT code, 10 runs (206 atoms): 131 to 297 s each on 16 vCPUs (AMD EPYC, Intel Xeon)."]}